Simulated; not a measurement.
{"formula": "Ca2Ga2O5", "space_group": "Ima2", "property": "core-level shift in X-ray photoemission", "of": {"line": "O 1s", "reference": "IrO₂, in space group 136"}, "method": {"name": "r²SCAN without spin–orbit coupling, with a core electron taken out of one atom in a supercell of 144 atoms, and the valence electrons relaxed (ΔSCF). Our own script subtracts the reference crystal's result", "program": "VASP 6.6.1, with our DFT code and pydefect 0.10.1 for a charged supercell's images", "known_error": "In our tests on 16 lines of oxides with a gap, 11 shifts were 0.4 to 1.5 eV above the measured ones, by 1.1 on average, and the others, which were Ti's and those of the narrow-gap Bi₂O₂Se, were up to 0.8 below them."}, "notes": ["The hole leaves the supercell charged. The screening part includes a correction of +0.46 eV for its periodic images, with the electrons' permittivity of 3.6 to 3.7 that our DFT code gives in r²SCAN.", "Counted from the valence band's top, as the known error's measurements of such crystals are too, a shift tells as much of that top as of the atom's charge. Counted from the Fermi level, as most spectra are, the line would lie higher by up to that top's real distance from the conduction band. The top is r²SCAN's, whose error differs between kinds of state, so a small shift between two crystals with unlike tops may be the functional's.", "The sites of O are numbered as the structure lists them, and a value without a site is the mean over its atoms.", "A positive shift is a higher binding energy than the reference's. The initial-state part is from the level's depth in the ground state, and the screening part is positive where the hole is screened less well than in the reference. Satellites, vibrations and surfaces are left out.", "The level's depth is from the crystal's own cell, and the screening part from two runs of the supercell with the same settings, with the hole and without. There the hole's atom is a species of its own, and the others may have softer PAW files.", "The reference was calculated at its measured structure.", "The remaining notes are on the crystal's structure and ground state.", "The gap in r²SCAN is typically 20 to 30% too narrow, by our tests."], "structure": {"cell": {"a": 14.581, "b": 5.57, "c": 5.351}, "sites": [["Ca", "8c", 0.1071, 0.0276, 0], ["Ga", "4a", 0, 0, 0.4884], ["Ga", "4b", 0.25, 0.5706, 0.0354], ["O", "4b", 0.25, 0.6238, 0.3855], ["O", "8c", 0.0142, 0.7458, 0.2401], ["O", "8c", 0.1411, 0.0702, 0.4581]], "relaxed_in": "r²SCAN", "starting_structure": "a calculated one from the Materials Project"}, "values": {"binding_energy_from_the_valence_band_top_eV": 528.64, "binding_energy_shift_eV": -1.36, "initial_state_part_eV": -3.19, "screening_part_eV": 1.83, "binding_energy_from_the_valence_band_top_by_site_eV": {"O1": 529.33, "O2": 528.33, "O3": 528.62}, "binding_energy_shift_by_site_eV": {"O1": -0.67, "O2": -1.67, "O3": -1.38}, "initial_state_part_by_site_eV": {"O1": -2.57, "O2": -3.53, "O3": -3.16}, "screening_part_by_site_eV": {"O1": 1.9, "O2": 1.85, "O3": 1.78}, "counted_from": "the valence band's top", "reference_counted_from": "the Fermi level"}, "ground_state": {"method": "r²SCAN", "program": "our DFT code", "energy_above_hull_meV_per_atom": 9, "magnetic_order": "none"}, "run_times": {"this_property": ["Our DFT code, r²SCAN DFPT permittivity and Born charges with their ground state (18 atoms, 120 k-points): 2.6 min on 16 vCPUs (AMD EPYC).", "pydefect, image-charge correction: 2 s on 4 vCPUs (AMD EPYC).", "Its runs, timed or not, include those on its reference."]}}